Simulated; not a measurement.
{"formula": "MnVO4", "space_group": "Imma", "property": "electronic permittivity and Born charges", "method": {"name": "HSE06 perturbation theory, with the ions held, on the structure from r²SCAN+U (U = 1.7 eV on Mn and 1 eV on V), in its magnetic order and averaged over that order's domains", "program": "dft", "known_error": "In our tests of HSE06 on 15 magnetic insulators, beside four in which it gave no value or didn't finish, the electronic permittivity was typically 6% from the measured one, and no crystal's mean error was much over 10%, except in two compounds of Eu, whose values were 20 and 51% too high."}, "notes": ["The indices and the reflectance, at normal incidence, hold well below the gap and above the vibrations, and the polarisability is by Clausius and Mossotti's relation. A single permittivity is a mean over directions, and the single index and the reflectance follow from the mean electronic permittivity. The principal indices are listed lowest first, and the birefringence is their spread.", "Tensors have x along a and y in the plane of a and b, and a Born tensor is that of the atom at its site's listed position, with a row for each direction of the field. An element's sites are numbered in the structure's order.", "The structure's stability wasn't tested in HSE06.", "The remaining notes are on the crystal's structure and ground state.", "In our tests on oxides, the gap in r²SCAN with a U missed measured ones by 0.5 eV on average, and was about as often too wide as too narrow.", "r²SCAN+U can choose the wrong magnetic order, or give one to a crystal that really has none."], "values": {"electronic_permittivity": 5.66, "refractive_index": 2.38, "principal_refractive_indices": [1.999, 2.515, 2.582], "birefringence": 0.583, "reflectance_below_the_gap": 0.167, "electronic_polarisability_Å3_per_formula_unit": 9.2, "electronic_permittivity_tensor": [[6.67, 0, 0], [0, 6.33, 0], [0, 0, 4.0]], "born_charges_e": [{"site": "Mn", "mean": 3.66, "tensor": [[4.42, 0, -0.77], [0, 3.71, 0], [-0.57, 0, 2.85]]}, {"site": "V", "mean": 5.6, "tensor": [[7.15, 0, 0], [0, 7.17, 0], [0, 0, 2.49]]}, {"site": "O1", "mean": -2.54, "tensor": [[-2.32, 0, 0], [0, -4.37, 0.39], [0, 0.5, -0.93]]}, {"site": "O2", "mean": -2.09, "tensor": [[-3.47, 0, 0.76], [0, -1.07, 0], [0.34, 0, -1.74]]}]}, "structure": {"cell": {"a": 5.784, "b": 6.201, "c": 7.059}, "sites": [["Mn", "4c", 0.25, 0.25, 0.25], ["V", "4e", 0, 0.25, 0.7086], ["O", "8h", 0, 0.0487, 0.2395], ["O", "8i", 0.2338, 0.25, 0.5681]], "relaxed_in": "r²SCAN+U (U = 1.7 eV on Mn and 1 eV on V)", "starting_structure": "a calculated one from the Materials Project"}, "ground_state": {"method": "r²SCAN+U", "program": "dft", "energy_above_hull_meV_per_atom": 5, "magnetic_order": "antiferromagnetic"}, "run_times": {"this_property": ["HSE06 single point (24 atoms, 18 k-points, spin-polarised): 2.3 min on 16 vCPUs (AMD EPYC).", "HSE06 DFPT permittivity and Born charges with their ground state (24 atoms, 18 k-points, further k-points of its own for the field's response, spin-polarised): 5.5 min on 32 vCPUs (AMD EPYC).", "Together these used 3.6 vCPU-hours."]}}